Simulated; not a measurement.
{"layers_of": "CO", "formula": "CO", "series": "Only the coverage changes.", "face": "HfSi(210)", "about": "Part of a network of reactions for the thermal atomic layer deposition of HfSi on itself. The slab was cut from the crystal at rev-vdW-DF2's lattice (a = 6.878, b = 3.778, c = 5.234 Å), and is 6.0 Å thick, with its lowest 42% of atoms held and Si outermost. In rev-vdW-DF2 it had the lowest surface energy of 39 endings of 9 low-index faces that aren't polar, each in its smallest cell, at chemical potentials midway between those of the film's equilibria with its two neighbouring solids. In rev-vdW-DF2's tests of this slab with Cl, CO and an adatom, a finer k-mesh than the energies' moved an energy of adsorption by up to 0.004 eV (0.2%), a wider cell (where the site was the same) by 0.009 eV (0.5%), and more held layers by 0.07 eV (4.1%), where the percentages are of those energies' mean size.", "method": "Plane-wave PAW DFT in our DFT code. rev-vdW-DF2 made the structures and vibrations, from starts that learned potentials proposed, and r²SCAN+rVV10, optB88-vdW and RPBE are single points on those structures. optB88-vdW is close kin to rev-vdW-DF2, so their agreement shows little. RPBE has no dispersion, so it binds large fragments too weakly, to the slab and to each other. A star marks what is adsorbed. Energies are electronic, with no zero-point energy unless they say so. PET-MAD ran with D3 dispersion. The slab is Hf24Si24, with its lowest 20 atoms held, in a cell of 1.07 nm² by 22.5 Å, with a dipole correction. Its k-mesh is 2×2 shifted for structures and 3×3 for energies, which are extrapolated from a Gaussian smearing of 0.2 eV. Each energy had a search for lower electronic states. rev-vdW-DF2's also tested for a magnet, and the other methods have spin only where it found one. Each layer is the lowest that was found with every copy whole and touching the slab, and with no atom of the slab over about 1.8 Å from its site. It has to repeat with the cell, so an order that doesn't fit is missed. Copies may not come within bonding distance, of about 1.25 single bonds, except by metal, Si or B atoms, or as bare P. Nothing here tests a layer against breaking up, or against a compound of the film.", "known_errors": ["Against 9 binding energies of H, O and small molecules on Ru, Rh and Ir, derived from measurements, the mean absolute error was 0.33 eV (29% of the mean size) in rev-vdW-DF2, 0.49 (43%) in r²SCAN+rVV10, 0.33 (29%) in optB88-vdW and 0.29 (25%) in RPBE. In rev-vdW-DF2, all of them were too strong. RPBE's error is mostly that of NH₃ and two alkanes, which it binds too weakly or not at all. In rev-vdW-DF2, 7 differences between them of over 0.2 eV (0.61 on average) were 25% off, and 100% had the right sign. So rev-vdW-DF2 missed our pass mark (0.2 eV and 25%, with differences under 50% off and 85% right in sign). Trends between faces are barely tested. No measured case had a halogen, a precursor or a large ligand, or was on Mo or a compound.", "Against the 7 densest layers seen in vacuum on Ru and Rh, the mean absolute error was 0.10 of a layer (17% of the mean size) in rev-vdW-DF2, 0.14 (23%) in r²SCAN+rVV10, 0.10 (17%) in optB88-vdW and 0.08 (14%) in RPBE. Ours end where one more molecule binds by under 30 kT, partly at assumed temperatures, and Cl's and Br's were 56% and 31% too dense in rev-vdW-DF2, though slow sticking may limit the measured ones. Against 2 measured falls of binding with coverage on Ru, the mean absolute error was 0.18 eV (41% of the mean size) in rev-vdW-DF2, 0.15 (34%) in r²SCAN+rVV10, 0.18 (40%) in optB88-vdW and 0.07 (16%) in RPBE. So rev-vdW-DF2 met our pass mark (20% in the layers, and 0.2 eV and 50% in the falls). No measured case was of a large ligand, or on Mo or a compound.", "For 42 random fragments and faces, a search twice as long from another seed differed by 0.010 eV a copy on average over 216 counts (4% of their mean change with coverage), and 0.24 at worst, where no atom of the slab had moved by over 0.8 Å. Where one had, it was 0.037 eV a copy on average over 69 counts (11% of their mean change with coverage), and 0.23 at worst.", "In 54 random cases with no spin in the narrower cells, VASP's r²SCAN+rVV10 gave the changes in a copy's mean energy with coverage within 0.011 eV of this program's on average (2.4% of their mean size), and 0.05 eV at worst."], "search": "At each count the learned potential PET-MAD began 80 to 96 relaxations, of ordered and random arrangements and of changes to the lowest. Another learned potential also ranked the lowest, with short anneals. DFT relaxed up to 5 of each count, and a lower one may exist.", "reaction": "CO(g) → CO*", "how_to_read": "A further copy's energy is the mean for those added since the row before. Structures have z from the clean slab's highest atom. Only the last listed copy vibrates, with everything else still, and it needn't be a typical one.", "clean_face_in_rev-vdW-DF2": {"sides_Å": [[11.48, 0.0], [-4.77, 9.32]], "repeats_of_its_smallest_cell": 2, "work_function_eV": 4.4, "highest_atoms_Å": "Si 4.94 3.32 -0.71; Si 2.56 7.98 -0.71; Si -0.15 2.08 -0.71; Si -2.54 6.73 -0.71; Hf 2.24 3.33 -0.88; Hf -0.15 7.99 -0.88; Hf 7.37 4.53 -0.87; Hf 4.98 9.19 -0.87; Hf 4.35 5.90 -0.44; Hf 6.74 1.24 -0.44; Hf -0.80 4.75 -0.43; Hf 1.59 0.09 -0.43; Si 1.60 5.85 -0.01; Si 3.99 1.19 -0.01; Si 6.65 7.20 0.00; Si 9.04 2.55 0.00"}, "layers": [{"copies": 1, "per_nm²": 0.9, "each_further_copy_eV": {"rev-vdW-DF2": -1.44, "r²SCAN+rVV10": -1.51, "optB88-vdW": -1.39, "RPBE": -0.82, "range": "0.69 eV, 53% of their mean size (0.12 eV without RPBE)", "signs": "agree"}, "in_rev-vdW-DF2": {"copies_by_their_bonds": {"C to 2 Hf; O to 1 Hf": 1}, "bonds_to_the_slab_Å": {"C–Hf": "2.14 to 2.42", "O–Hf": "2.30"}, "mean_bader_charge_e": -0.93, "work_function_eV": 4.67, "largest_move_of_a_slab_atom_Å": 0.14, "the_last_copy's_wavenumbers_cm-1": "137 211 359 386 490 1534", "structure_Å": "C 9.24 -1.34 0.97; O 8.95 -2.29 1.70"}}, {"copies": 4, "per_nm²": 3.7, "each_further_copy_eV": {"rev-vdW-DF2": -1.37, "r²SCAN+rVV10": -1.44, "optB88-vdW": -1.32, "RPBE": -0.76, "range": "0.68 eV, 56% of their mean size (0.12 eV without RPBE)", "signs": "agree"}, "mean_of_all_copies_eV": {"rev-vdW-DF2": -1.39, "r²SCAN+rVV10": -1.46, "optB88-vdW": -1.34, "RPBE": -0.77}, "in_rev-vdW-DF2": {"copies_by_their_bonds": {"C to 2 Hf; O to 1 Hf": 4}, "bonds_to_the_slab_Å": {"C–Hf": "2.15 to 2.36", "O–Hf": "2.27"}, "to_the_nearest_other_copy_Å": "4.87", "mean_bader_charge_e": -0.92, "work_function_eV": 5.26, "largest_move_of_a_slab_atom_Å": 0.18, "the_last_copy's_wavenumbers_cm-1": "116 222 343 390 507 1514", "structure_Å": "C 3.11 4.33 0.98; O 3.88 4.94 1.72; C 5.50 -0.33 0.98; O 6.26 0.29 1.72; C -0.40 0.00 0.98; O 0.55 0.26 1.72; C -2.79 4.65 0.98; O -1.84 4.91 1.72"}}, {"copies": 6, "per_nm²": 5.6, "each_further_copy_eV": {"rev-vdW-DF2": -1.25, "r²SCAN+rVV10": -1.19, "optB88-vdW": -1.36, "RPBE": -1.2, "range": "0.17 eV, 14% of their mean size (0.17 eV without RPBE)", "signs": "agree"}, "mean_of_all_copies_eV": {"rev-vdW-DF2": -1.34, "r²SCAN+rVV10": -1.37, "optB88-vdW": -1.35, "RPBE": -0.91}, "in_rev-vdW-DF2": {"copies_by_their_bonds": {"C to 1 Hf": 6}, "bonds_to_the_slab_Å": {"C–Hf": "2.22 to 2.25"}, "to_the_nearest_other_copy_Å": "3.25 to 3.32", "mean_bader_charge_e": -0.32, "work_function_eV": 5.34, "largest_move_of_a_slab_atom_Å": 0.09, "the_last_copy's_wavenumbers_cm-1": "26 44 284 322 354 1989", "structure_Å": "C -1.62 5.10 1.70; O -2.06 5.28 2.75; C 1.14 0.50 1.80; O 0.92 0.68 2.91; C -0.24 8.03 1.43; O -0.29 8.04 2.58; C 9.49 -0.32 1.41; O 9.35 -0.41 2.55; C 4.45 5.14 1.74; O 4.48 4.76 2.82; C 6.59 1.82 1.77; O 6.50 2.12 2.88"}}, {"copies": 8, "per_nm²": 7.5, "each_further_copy_eV": {"rev-vdW-DF2": -1.23, "r²SCAN+rVV10": -1.28, "optB88-vdW": -1.25, "RPBE": -0.68, "range": "0.60 eV, 54% of their mean size (0.05 eV without RPBE)", "signs": "agree"}, "mean_of_all_copies_eV": {"rev-vdW-DF2": -1.31, "r²SCAN+rVV10": -1.35, "optB88-vdW": -1.32, "RPBE": -0.86}, "in_rev-vdW-DF2": {"copies_by_their_bonds": {"C to 1 Hf": 8}, "bonds_to_the_slab_Å": {"C–Hf": "2.22 to 2.25"}, "to_the_nearest_other_copy_Å": "3.20 to 3.28", "mean_bader_charge_e": -0.31, "work_function_eV": 5.46, "largest_move_of_a_slab_atom_Å": 0.1, "the_last_copy's_wavenumbers_cm-1": "72 91 311 372 400 1956", "structure_Å": "C -1.12 4.82 1.85; O -1.26 4.84 2.98; C -3.42 9.40 1.86; O -3.52 9.37 3.00; C 2.04 3.28 1.43; O 1.94 3.26 2.58; C -0.31 7.96 1.43; O -0.39 7.94 2.58; C 4.15 5.78 1.85; O 4.05 5.74 2.99; C 6.59 1.11 1.85; O 6.50 1.07 2.99; C 7.17 4.40 1.43; O 7.08 4.35 2.58; C 9.60 -0.24 1.44; O 9.52 -0.30 2.59"}}, {"copies": 10, "per_nm²": 9.4, "each_further_copy_eV": {"rev-vdW-DF2": -0.8, "r²SCAN+rVV10": -0.86, "optB88-vdW": -0.76, "RPBE": -0.04, "range": "0.82 eV, 133% of their mean size (0.10 eV without RPBE)", "signs": "agree"}, "mean_of_all_copies_eV": {"rev-vdW-DF2": -1.21, "r²SCAN+rVV10": -1.25, "optB88-vdW": -1.21, "RPBE": -0.69}, "in_rev-vdW-DF2": {"copies_by_their_bonds": {"C to 1 Hf": 10}, "bonds_to_the_slab_Å": {"C–Hf": "2.21 to 2.25"}, "to_the_nearest_other_copy_Å": "2.53 to 3.07", "mean_bader_charge_e": -0.32, "work_function_eV": 5.68, "largest_move_of_a_slab_atom_Å": 0.25, "the_last_copy's_wavenumbers_cm-1": "92 123 312 380 403 1962", "structure_Å": "C 4.66 6.02 1.81; O 4.82 6.09 2.95; C 6.05 2.30 1.62; O 5.70 2.75 2.62; C 7.10 -0.05 1.59; O 7.24 -0.62 2.58; C 8.40 8.21 1.64; O 8.42 7.70 2.68; C -0.49 4.69 1.83; O -0.34 4.67 2.97; C -3.85 10.62 1.52; O -4.18 11.09 2.52; C -0.21 7.86 1.43; O -0.21 7.79 2.58; C 9.96 -0.24 1.43; O 10.05 -0.29 2.58; C 2.57 3.65 1.41; O 2.71 3.76 2.55; C 7.66 4.73 1.42; O 7.78 4.84 2.56"}}, {"copies": 12, "per_nm²": 11.2, "each_further_copy_eV": {"rev-vdW-DF2": -0.32, "r²SCAN+rVV10": -0.35, "optB88-vdW": -0.28, "RPBE": 0.4, "range": "0.75 eV, 222% of their mean size (0.07 eV without RPBE)", "signs": "differ, but only by RPBE's"}, "mean_of_all_copies_eV": {"rev-vdW-DF2": -1.06, "r²SCAN+rVV10": -1.1, "optB88-vdW": -1.06, "RPBE": -0.51}, "in_rev-vdW-DF2": {"copies_by_their_bonds": {"C to 1 Hf": 12}, "bonds_to_the_slab_Å": {"C–Hf": "2.21 to 2.24"}, "to_the_nearest_other_copy_Å": "2.41 to 2.78", "mean_bader_charge_e": -0.34, "work_function_eV": 5.9, "largest_move_of_a_slab_atom_Å": 0.22, "the_last_copy's_wavenumbers_cm-1": "93 160 312 385 417 1932", "structure_Å": "C 5.23 5.45 1.76; O 5.54 5.42 2.87; C 3.28 6.85 1.49; O 2.85 7.24 2.50; C 5.67 2.20 1.49; O 5.25 2.59 2.50; C 7.61 0.78 1.76; O 7.92 0.75 2.87; C 8.47 7.97 1.49; O 8.54 7.40 2.50; C -0.64 5.71 1.76; O -0.47 5.98 2.87; C -3.06 10.37 1.77; O -2.91 10.64 2.87; C 10.83 3.31 1.49; O 10.89 2.74 2.50; C 0.03 8.48 1.40; O 0.07 8.68 2.54; C 10.26 -0.28 1.41; O 10.44 -0.36 2.55; C 2.41 3.82 1.41; O 2.45 4.02 2.54; C 7.87 4.39 1.41; O 8.06 4.31 2.54"}}, {"copies": 16, "per_nm²": 15.0, "each_further_copy_eV": {"rev-vdW-DF2": 0.54, "r²SCAN+rVV10": 0.49, "optB88-vdW": 0.6, "RPBE": 1.5, "range": "1.01 eV, 129% of their mean size (0.11 eV without RPBE)", "signs": "agree"}, "mean_of_all_copies_eV": {"rev-vdW-DF2": -0.66, "r²SCAN+rVV10": -0.7, "optB88-vdW": -0.64, "RPBE": -0.01}, "in_rev-vdW-DF2": {"copies_by_their_bonds": {"C to 1 Hf": 12, "C to 1 Hf and 1 Si": 4}, "bonds_to_the_slab_Å": {"C–Hf": "2.17 to 2.24", "C–Si": "2.05 to 2.06"}, "to_the_nearest_other_copy_Å": "2.26 to 2.53", "mean_bader_charge_e": -0.38, "work_function_eV": 6.36, "largest_move_of_a_slab_atom_Å": 0.39, "the_last_copy_is_bonded": "C to 1 Hf", "the_last_copy's_wavenumbers_cm-1": "186 269 330 414 434 1956", "structure_Å": "C 4.84 6.83 1.80; O 4.93 7.11 2.91; C 2.73 6.00 1.54; O 2.42 6.07 2.67; C 5.12 1.34 1.54; O 4.80 1.42 2.67; C 7.23 2.18 1.80; O 7.32 2.45 2.91; C 7.44 8.02 1.56; O 7.31 7.72 2.69; C 0.25 4.59 1.82; O 0.54 4.50 2.93; C -2.13 9.25 1.82; O -1.85 9.16 2.93; C 9.83 3.36 1.56; O 9.70 3.06 2.69; C -1.64 5.83 1.64; O -1.93 6.25 2.67; C 2.36 9.24 1.62; O 2.53 8.75 2.65; C 0.14 7.75 1.34; O 0.27 7.64 2.48; C 9.73 0.24 1.34; O 9.71 0.41 2.48; C 0.75 1.17 1.64; O 0.46 1.60 2.67; C 4.74 4.58 1.62; O 4.92 4.09 2.65; C 2.52 3.09 1.34; O 2.66 2.98 2.48; C 7.34 4.90 1.34; O 7.32 5.07 2.48"}}], "denser_layers": "With 17 copies PET-MAD's relaxations left no such layer: two copies came within bonding distance (30 starts); a copy rose out of contact with the slab (2 starts). DFT didn't try that count. Beyond 12 in the cell further copies are unbound against CO(g) in every method, so those rows are forced packings. A real layer may saturate well before that.", "whether_the_methods_agree_on_further_copies": {"margin_eV": 0.05, "on_each_member's_sign": {"agree": 5, "disagree": 1, "too_close_to_tell": 1}, "on_each_pair's_order": {"agree": 18, "disagree": 3}}, "run_times": ["a search for a fragment's layers with the learned potential PET-MAD (88 atoms): 2,343 s on 16 vCPUs (AMD EPYC).", "anneals by molecular dynamics, and relaxations with a learned potential, and not DFT, 7 runs (50 to 80 atoms): 29 to 113 s each on one shared H100.", "relaxations with a learned potential, and not DFT, 7 runs (50 to 80 atoms): 1 to 2 s each on one shared H100.", "rev-vdW-DF2 relaxation of a slab in our DFT code, 31 runs (48 to 80 atoms): 29 to 407 s each on 16 vCPUs (AMD EPYC, Intel Xeon).", "rev-vdW-DF2 single point on a slab in our DFT code, with a search for lower electronic states, 9 runs (48 to 80 atoms): 25 to 1,025 s each on 16 vCPUs (AMD EPYC, Intel Xeon).", "r²SCAN+rVV10 single point on a slab in our DFT code, with a search for lower electronic states, 8 runs (48 to 80 atoms): 90 to 362 s each on 16 vCPUs (AMD EPYC, Intel Xeon).", "optB88-vdW single point on a slab in our DFT code, with a search for lower electronic states, 8 runs (48 to 80 atoms): 30 to 111 s each on 16 vCPUs (AMD EPYC, Intel Xeon).", "RPBE single point on a slab in our DFT code, with a search for lower electronic states, 8 runs (48 to 80 atoms): 24 to 95 s each on 16 vCPUs (AMD EPYC, Intel Xeon).", "rev-vdW-DF2 force constants of an adsorbate by finite differences in our DFT code, 7 runs (50 to 80 atoms): 125 to 333 s each on 16 vCPUs (AMD EPYC, Intel Xeon)."]}